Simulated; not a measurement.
{"formula": "Ca6Co(CN2)2N3", "space_group": "P2_12_12", "property": "electric field gradients and quadrupole couplings", "method": {"name": "r²SCAN", "program": "dft", "known_error": "In our tests on 74 crystals, none a known magnet or with a U, 83 quadrupole couplings lay typically 10% from the measured ones, but small ones can be far off, and in four salts with nearly degenerate d orbitals Fe's Mössbauer splittings were mostly 1.6 to 3 times too large."}, "notes": ["The gradients are for atoms at rest. Vzz is the tensor's principal value of largest size. A coupling is the size of eQVzz/h, for the isotope's tabulated quadrupole moment Q (Stone, IAEA, INDC(NDS)-0833, 2021). A site's number counts its element's sites in the structure's order.", "The gradients are those of the magnetic state, whose order, uneven filling of the orbitals or slight distortion can give a site a gradient or an asymmetry that the structure's symmetry forbids. Where it makes a site's atoms differ, the largest is given. An NQR line leaves out the hyperfine field of that order, which would split it.", "The remaining notes are on the crystal's structure and ground state.", "r²SCAN can choose the wrong magnetic order, or give one to a crystal that really has none."], "caution": "Some of these results are doubtful; see the notes after them.", "structure": {"cell": {"a": 9.373, "b": 13.94, "c": 3.589}, "sites": [["Ca", "4c", 0.0643, 0.3898, 0.4115], ["Ca", "4c", 0.1018, 0.8379, 0.0421], ["Ca", "4c", 0.2389, 0.5513, 0.9114], ["Co", "2a", 0, 0, 0.5593], ["C", "4c", 0.2112, 0.2175, 0.7186], ["N", "2b", 0, 0.5, 0.9116], ["N", "4c", 0.1136, 0.2571, 0.8879], ["N", "4c", 0.1725, 0.9408, 0.562], ["N", "4c", 0.1817, 0.6822, 0.4247]], "relaxed_in": "r²SCAN", "starting_structure": "a guess, made by putting other elements into another crystal's structure, and relaxing or resizing it with learned potentials"}, "values": {"sites": {"Ca1": {"Vzz_1e21_V_per_m2": -1.77, "asymmetry": 0.55, "isotope": "43Ca", "quadrupole_coupling_size_MHz": 1.75, "highest_NQR_line_MHz": 0.362}, "Ca2": {"Vzz_1e21_V_per_m2": 4.65, "asymmetry": 0.31, "isotope": "43Ca", "quadrupole_coupling_size_MHz": 4.59, "highest_NQR_line_MHz": 0.974}, "Ca3": {"Vzz_1e21_V_per_m2": -2.57, "asymmetry": 0.93, "isotope": "43Ca", "quadrupole_coupling_size_MHz": 2.54, "highest_NQR_line_MHz": 0.493}, "Co": {"Vzz_1e21_V_per_m2": -1.6, "asymmetry": 0.79, "Vzz_axis": "towards a neighbouring N", "isotope": "59Co", "quadrupole_coupling_size_MHz": 16.2, "highest_NQR_line_MHz": 3.24}, "C": {"Vzz_1e21_V_per_m2": -3.87, "asymmetry": 0.07}, "N1": {"Vzz_1e21_V_per_m2": 0.48, "asymmetry": 0.94, "isotope": "14N", "quadrupole_coupling_size_MHz": 0.237, "highest_NQR_line_MHz": 0.234}, "N2": {"Vzz_1e21_V_per_m2": 1.15, "asymmetry": 0.95, "isotope": "14N", "quadrupole_coupling_size_MHz": 0.567, "highest_NQR_line_MHz": 0.561}, "N3": {"Vzz_1e21_V_per_m2": 1.19, "asymmetry": 0.54, "isotope": "14N", "quadrupole_coupling_size_MHz": 0.586, "highest_NQR_line_MHz": 0.518}, "N4": {"Vzz_1e21_V_per_m2": 1.25, "asymmetry": 0.75, "isotope": "14N", "quadrupole_coupling_size_MHz": 0.618, "highest_NQR_line_MHz": 0.578}}}, "ground_state": {"method": "r²SCAN", "program": "dft", "energy_above_hull_meV_per_atom": 0, "magnetic_order": "antiferromagnetic"}, "notes_on_the_results": {"notes": ["By Löwdin's projections, Co's d orbitals hold 7.62 electrons, and dxy + dx²−y² − (dxz + dyz)/2 − dz² is +0.93, with z along the axis of Vzz. These counts move charge from anions to cations, so they compare only between sites with like neighbours, and to about 0.03 electron. A positive imbalance makes Vzz more positive, but uneven p orbitals, which aren't counted, often outweigh it.", "Where the asymmetry is near 1, Vzz's sign and axis say little.", "The remaining notes are on the crystal's structure and ground state.", "Without a U, the gap in r²SCAN of a compound with moments on an open d shell can be several times too narrow."]}, "run_times": {"this_property": ["r²SCAN single point with electric field gradients (64 atoms, 48 k-points, spin-polarised): 2.8 min on 16 vCPUs (AMD EPYC).", "r²SCAN single point (64 atoms, 48 k-points, spin-polarised): 3.4 min on 16 vCPUs (AMD EPYC).", "Together these used 98 vCPU-minutes."]}}